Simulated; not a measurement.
{"formula": "Li10Mg4O9", "space_group": "P4_2/nmc", "property": "effective masses", "method": {"name": "r²SCAN without spin–orbit coupling or phonons, as the bare bands' conductivity masses, averaged over each edge's carriers at 300 K", "program": "The DFT code and BoltzTraP2 26.3.1", "known_error": "We have no test on bands as narrow as its holes', whose masses depend strongly on the functional, and whose real carriers often hop as small polarons, while in our tests the electrons' masses of 12 semiconductors were 8% off HSE06's."}, "notes": ["A carrier's mass is the harmonic mean over directions.", "The distance to the next band is the least at one k-point, among the states within 0.1 eV of the edge.", "The remaining notes are on the crystal's structure and ground state.", "The gap in r²SCAN is typically 20 to 30% too narrow, by our tests."], "caution": "Some of these results are doubtful; see the notes after them.", "values": {"electron_mass_mₑ": 0.59, "electron_masses_by_direction_mₑ": {"in the ab plane": 0.63, "along c": 0.53}, "electron_density_of_states_mass_mₑ": 0.58, "effective_density_of_conduction_states_at_300_K_per_cm3": 1.1e+19, "conduction_bottom_at": "Γ", "distance_to_the_next_conduction_band_eV": 0.83, "hole_mass_mₑ": 7.0, "hole_masses_by_direction_mₑ": {"in the ab plane": 7.6, "along c": 6.0}, "hole_density_of_states_mass_mₑ": 14, "effective_density_of_valence_states_at_300_K_per_cm3": 1.3e+21, "valence_top_at": "Γ", "distance_to_the_next_valence_band_eV": 0.0}, "structure": {"origin_choice": 2, "cell": {"a": 9.717, "c": 4.61}, "sites": [["Li", "4d", 0.25, 0.25, 0.078], ["Li", "16h", 0.0636, 0.1058, 0.5339], ["Mg", "8g", 0.25, 0.5873, 0.5142], ["O", "2a", 0.75, 0.25, 0.75], ["O", "8f", 0.5789, 0.4211, 0.25], ["O", "8g", 0.25, 0.0906, 0.317]], "relaxed_in": "r²SCAN", "starting_structure": "a calculated one from the Open Quantum Materials Database"}, "ground_state": {"method": "r²SCAN", "program": "dft", "energy_above_hull_meV_per_atom": 44, "magnetic_order": "none"}, "notes_on_the_results": {"notes": ["A check of the slopes at some points suggests that the interpolation makes the holes about 9% too heavy."]}, "run_times": {"this_property": ["r²SCAN single point with band energies, 5 runs (46 atoms, 24 k-points): from 6 s (bands at 21 k-points) to 57 s (bands at 320 k-points) on 16 vCPUs, summing to 2.3 min.", "BoltzTraP2, band interpolation and Boltzmann transport (46 atoms, 17 bands, 319 irreducible k-points): 5 s on 4 vCPUs (Intel Xeon).", "Together these used 37 vCPU-minutes."]}}